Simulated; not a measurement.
{"formula": "Cu2P2O7", "space_group": "C2/m", "property": "electric field gradients and quadrupole couplings", "method": {"name": "r²SCAN+U (U = 3 eV on Cu)", "program": "dft", "known_error": "In our tests on 74 crystals, none a known magnet or with a U, 83 quadrupole couplings lay typically 10% from the measured ones, but small ones can be far off, and in four salts with nearly degenerate d orbitals Fe's Mössbauer splittings were mostly 1.6 to 3 times too large."}, "notes": ["The gradients are for atoms at rest. Vzz is the tensor's principal value of largest size. A coupling is the size of eQVzz/h, for the isotope's tabulated quadrupole moment Q (Stone, IAEA, INDC(NDS)-0833, 2021). A site's number counts its element's sites in the structure's order.", "The gradients are those of the magnetic state, whose order, uneven filling of the orbitals or slight distortion can give a site a gradient or an asymmetry that the structure's symmetry forbids. Where it makes a site's atoms differ, the largest is given. An NQR line leaves out the hyperfine field of that order, which would split it.", "The remaining notes are on the crystal's structure and ground state.", "In our tests on ten oxides and oxychlorides of divalent Cu, the gap in r²SCAN with a U missed measured ones by 0.4 eV on average, and was from 1.0 too narrow to 0.4 too wide.", "r²SCAN+U can choose the wrong magnetic order, or give one to a crystal that really has none."], "caution": "Some of these results are doubtful; see the notes after them.", "values": {"sites": {"Cu": {"Vzz_1e21_V_per_m2": -18.5, "asymmetry": 0.03, "Vzz_axis": "at 79° to its shortest bond (to O)", "isotope": "63Cu", "quadrupole_coupling_size_MHz": 98.3, "highest_NQR_line_MHz": 49.1}, "P": {"Vzz_1e21_V_per_m2": 6.4, "asymmetry": 0.28}, "O1": {"Vzz_1e21_V_per_m2": 15.8, "asymmetry": 0.03, "isotope": "17O", "quadrupole_coupling_size_MHz": 9.78, "highest_NQR_line_MHz": 2.93}, "O2": {"Vzz_1e21_V_per_m2": 9.27, "asymmetry": 0.9, "isotope": "17O", "quadrupole_coupling_size_MHz": 5.74, "highest_NQR_line_MHz": 1.54}, "O3": {"Vzz_1e21_V_per_m2": 9.95, "asymmetry": 0.65, "isotope": "17O", "quadrupole_coupling_size_MHz": 6.16, "highest_NQR_line_MHz": 1.73}}}, "structure": {"cell": {"a": 6.893, "b": 8.129, "c": 4.571, "beta": 109.56}, "sites": [["Cu", "4g", 0, 0.3119, 0], ["P", "4i", 0.2008, 0, 0.4081], ["O", "2c", 0, 0, 0.5], ["O", "4i", 0.3794, 0, 0.7209], ["O", "8j", 0.204, 0.1549, 0.2269]], "relaxed_in": "r²SCAN+U (U = 3 eV on Cu)", "starting_structure": "a calculated one from the Materials Project"}, "ground_state": {"method": "r²SCAN+U", "program": "dft", "energy_above_hull_meV_per_atom": 0, "magnetic_order": "antiferromagnetic"}, "notes_on_the_results": {"notes": ["By Löwdin's projections, Cu's d orbitals hold 9.21 electrons, and dxy + dx²−y² − (dxz + dyz)/2 − dz² is −0.72, with z along the axis of Vzz. These counts move charge from anions to cations, so they compare only between sites with like neighbours, and to about 0.03 electron. A positive imbalance makes Vzz more positive, but uneven p orbitals, which aren't counted, often outweigh it.", "Where the asymmetry is near 1, Vzz's sign and axis say little.", "The remaining notes are on the crystal's structure and ground state.", "The crystal's relaxation began in space group C2 with 11 atoms in the primitive cell, and ended within 0.03 Å of the higher symmetry of space group C2/m.", "The electrons with a U may settle in several states, and this is the lowest that a search found in this cell."]}, "run_times": {"this_property": ["r²SCAN+U single point with electric field gradients (22 atoms, 180 k-points, spin-polarised): 31 s on 16 vCPUs (AMD EPYC).", "r²SCAN+U single point (22 atoms, 180 k-points, spin-polarised): 45 s on 16 vCPUs (AMD EPYC).", "Together these used 20 vCPU-minutes."]}}